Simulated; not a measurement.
{"series": "RuH(PF3)2* → RuH(PF3)* + PF3* on CsCl-type RuSi(110)", "what_changes": "the layer that covers the face", "about": "These values are gathered from the members' own records, and the series may have further members that aren't given here. A pair of members is compared in the methods that have both. The methods disagree on it if two put it in opposite orders, each by more than any stated margin, and it's otherwise too close to tell if one is within that margin. Signs are counted likewise. A percentage is null where the mean size is within the margin. Agreement between methods doesn't show that they're right.", "quantities": [{"quantity": "the top above the reactants, in eV", "methods_and_checks": ["Plane-wave PAW DFT. rev-vdW-DF2 made the structures and vibrations, from starts that learned potentials proposed, and r²SCAN+rVV10, optB88-vdW and RPBE are single points on those structures. optB88-vdW is close kin to rev-vdW-DF2, so their agreement shows little. RPBE has no dispersion, so it binds large fragments too weakly, to the slab and to each other. A star marks what is adsorbed. Energies are electronic, with no zero-point energy unless they say so. PET-MAD ran with D3 dispersion. A covered cell keeps its whole layer, and no barrier to getting through that is counted. Against 15 barriers of small molecules on Ru, Rh, Ir and NiAl, derived from measurements (three are those of functionals that match molecular beams, one of them RPBE), the mean absolute error was 0.41 eV (46% of the mean size) in rev-vdW-DF2, 0.50 (55%) in r²SCAN+rVV10, 0.35 (39%) in optB88-vdW and 0.16 (18%) in RPBE. On average rev-vdW-DF2 put the 7 from the gas 0.56 eV (77%) too low, the 5 splittings on the surface 0.29 eV (31%) too low and the 3 recombinations 0.28 eV (22%) too high. In rev-vdW-DF2, 29 differences between them of over 0.2 eV (0.87 on average) were 58% off, and 86% had the right sign. So rev-vdW-DF2 missed our pass mark (0.2 eV and 25%, with differences under 50% off and 85% right in sign). RPBE met it. Trends between faces are barely tested. No measured case had a halogen, a precursor or a large ligand, or was on Mo or a silicide. That check is of clean faces. Among spectators only two values were checked, water's binding among O on Ru and CO's barrier to burning among O on Rh (with 0.44 of a layer, against the measured 0.5), and the mean absolute error was 0.18 eV (20% of the mean size) in rev-vdW-DF2, 0.33 (37%) in r²SCAN+rVV10, 0.18 (21%) in optB88-vdW and 0.27 (30%) in RPBE. These are too few for a pass."], "members": [{"member": "none", "rev-vdW-DF2": 0.99, "r²SCAN+rVV10": 1.15, "optB88-vdW": 0.97, "RPBE": 1.17}, {"member": "Si*, 12 in the cell, or 12.3 a nm²", "note": "Its own record lists doubts.", "rev-vdW-DF2": 1.07, "r²SCAN+rVV10": 1.24, "optB88-vdW": 1.04, "RPBE": 1.06}], "agreement": {"margin": 0.05, "all methods but RPBE": {"on_each_member's_sign": {"agree": 2, "disagree": 0}, "on_each_pair's_order": {"agree": 1, "disagree": 0}}, "all methods": {"on_each_member's_sign": {"agree": 2, "disagree": 0}, "on_each_pair's_order": {"agree": 0, "disagree": 1}}, "r²SCAN+rVV10 against rev-vdW-DF2": {"on_each_member's_sign": {"agree": 2, "disagree": 0}, "on_each_pair's_order": {"agree": 1, "disagree": 0}, "mean_difference": 0.165, "mean_absolute_difference_as_percent_of_the_mean_size": 16.0, "mean_absolute_difference_in_changes_between_members_as_percent_of_their_mean_size": 12.5}, "optB88-vdW against rev-vdW-DF2": {"on_each_member's_sign": {"agree": 2, "disagree": 0}, "on_each_pair's_order": {"agree": 1, "disagree": 0}, "mean_difference": -0.025, "mean_absolute_difference_as_percent_of_the_mean_size": 2.4, "mean_absolute_difference_in_changes_between_members_as_percent_of_their_mean_size": 12.5}, "RPBE against rev-vdW-DF2": {"on_each_member's_sign": {"agree": 2, "disagree": 0}, "on_each_pair's_order": {"agree": 0, "disagree": 1}, "mean_difference": 0.085, "mean_absolute_difference_as_percent_of_the_mean_size": 9.2, "mean_absolute_difference_in_changes_between_members_as_percent_of_their_mean_size": 237.5}}}]}